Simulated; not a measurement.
{"material": "amorphous Ge₂₂Se₆₆S₇Te₅", "family": "selector and phase-change alloys", "design": {"base": "Se", "second": "Te", "second_percent": 5, "third": "Ge", "third_percent": 22, "fourth": "S", "fourth_percent": 7}, "nominal_atomic_percent": {"Ge": 22.0, "S": 7.0, "Se": 66.0, "Te": 5.0}, "method": "One cell of this glass, which learned potentials quenched from the melt and DFT then relaxed. One cell's values scatter about the glass's. The melts were cooled under a load, which was chosen to bring six trial glasses near their measured densities. So fast a quench leaves more disorder than a real glass has, and the composition may really crystallise or unmix. VASP then calculated the cells in r²SCAN+rVV10 at one k-point, without spin. A cell counts as relaxed if no force is over 0.15 eV/Å. A learned potential proposes how the ions follow a strain or a field, and directions in which it slides are pinned. That can leave one cell's modulus a fifth too high. The moduli are Voigt's averages, an upper bound. Neighbours are counted within 0.4 Å of the sum of their covalent radii but not across four-membered rings, and their means are over the atoms. The mean bond length averages each kind of bond's median. The formation energy is from the elements' crystals and molecules, whose runs had their own cutoff and k-meshes, with no correction. The electrons' responses are plain r²SCAN's. The spectrum is of independent electrons on a finer mesh, with the empty bands raised by HSE06's shift. Tauc's line is fitted where α is 100,000 to 400,000 per cm. The index is at 1550 nm, from that spectrum alone. The index leaves out the defects' absorption, below the Tauc gap or under 0.25 eV in r²SCAN. A nearly gapless cell's index can be a fifth from the others'.", "check_against_measurements": {"summary": "Against measurements on chalcogenide films and glasses, this method's mean error, and its root-mean-square error in a change, were: density 3% low and 4% (32 cases, and 1 with no value); Young's modulus 14% low and 20% (32 cases); index 7% high and 11% (18 cases); dielectric constant κ 4% high and 24% (8 cases, and 2 with no value); Tauc gap 22% low and 29% (27 cases). Over amorphous materials of all sorts, they were 1% high and 2% for 50 bond lengths, and 1% high and 13% for 53 coordination numbers. Between like materials the Tauc gap did no better than predicting no change. There were too few cases to judge dielectric constant κ. No formation energy or thermal conductivity was compared.", "properties": {"density": {"bar": "met", "least_change_taken_as_resolved": "10%"}, "Young's modulus": {"bar": "missed, with an error in a change of 20%, against a bar of 13% and 44% for predicting no change", "least_change_taken_as_resolved": "22%"}, "refractive index": {"bar": "missed, with an error in a change of 11%, against a bar of 3.5% and 22% for predicting no change", "least_change_taken_as_resolved": "13%"}, "mean bond length": {"bar": "missed, with an error in a change of 2.7% among films, against a bar of 2% and 22% for predicting no change", "least_change_taken_as_resolved": "4%"}, "mean coordination number": {"bar": "missed, with an error in a change of 13% (15% among films), against a bar of 10% and 69% for predicting no change", "least_change_taken_as_resolved": "17%"}}, "failed": {"Tauc gap, between like materials": "an error in a change of 29%, against a bar of 9% and 24% for predicting no change"}}, "atoms_in_the_cell": {"Ge": 22, "S": 7, "Se": 66, "Te": 5}, "density_g_per_cm3": 4.13, "youngs_modulus_gpa": 14.494, "mean_coordination": 2.46, "mean_bond_length_angstrom": 2.378, "formation_energy_ev_per_atom": -0.123, "bulk_modulus_gpa": 10.872, "shear_modulus_gpa": 5.671, "failures": [], "structure_from_the_learned_potential": {"cubic_cell_side_angstrom": 14.568, "positions_angstrom": {"Ge": [[1.138, 12.738, 13.126], [7.094, 10.063, 13.953], [10.335, 3.119, 3.916], [3.155, 4.061, 7.814], [5.253, 4.065, 5.041], [12.104, 4.455, 6.773], [0.738, 10.378, 5.595], [0.753, 8.556, 3.207], [7.392, 1.591, 11.499], [6.168, 2.843, 14.339], [4.927, 5.816, 9.399], [12.878, 6.139, 10.868], [8.987, 4.553, 13.052], [7.195, 1.988, 3.201], [6.546, 6.892, 4.564], [5.043, 8.298, 11.59], [14.332, 10.171, 11.009], [0.763, 6.13, 1.385], [9.328, 14.519, 5.083], [14.186, 3.558, 8.68], [8.236, 9.379, 2.694], [10.308, 11.254, 5.172]], "S": [[6.175, 2.028, 5.165], [1.039, 8.181, 5.413], [8.419, 8.719, 0.572], [9.812, 2.008, 5.784], [8.508, 3.765, 2.841], [3.318, 13.095, 13.645], [5.116, 3.664, 8.83]], "Se": [[12.773, 2.21, 7.313], [5.335, 5.444, 3.106], [2.594, 11.313, 6.79], [6.796, 12.246, 0.231], [5.253, 12.682, 8.708], [2.264, 3.098, 0.628], [6.715, 5.412, 6.391], [0.86, 5.864, 13.576], [8.227, 0.03, 9.946], [0.048, 10.994, 14.342], [3.723, 9.591, 10.101], [0.787, 3.505, 13.417], [0.738, 12.32, 10.788], [0.929, 3.981, 2.381], [10.795, 3.039, 13.584], [13.502, 7.358, 2.279], [8.32, 10.515, 11.929], [3.117, 6.417, 7.99], [5.271, 2.107, 1.816], [14.183, 5.474, 7.287], [11.77, 9.633, 6.194], [4.614, 11.686, 10.742], [10.299, 0.925, 9.252], [11.969, 3.824, 0.881], [7.137, 5.001, 14.479], [0.559, 6.925, 10.534], [11.949, 10.192, 11.36], [1.757, 2.682, 9.149], [8.309, 14.493, 2.938], [3.76, 14.438, 8.413], [6.877, 7.084, 8.862], [0.586, 10.911, 3.3], [5.068, 1.002, 11.381], [4.361, 2.778, 12.748], [12.141, 6.57, 13.115], [11.385, 7.072, 9.207], [7.936, 13.595, 6.771], [0.145, 8.769, 9.125], [10.409, 5.157, 8.343], [5.495, 8.938, 5.168], [7.76, 1.194, 13.815], [11.903, 2.059, 2.474], [11.375, 13.357, 5.296], [11.327, 14.032, 0.91], [2.98, 3.567, 5.536], [2.919, 0.326, 3.725], [13.094, 3.774, 10.79], [2.496, 7.7, 1.885], [11.49, 5.073, 4.581], [14.554, 0.226, 13.39], [8.14, 11.312, 6.207], [5.937, 9.998, 3.117], [4.246, 13.083, 3.238], [4.256, 6.079, 11.639], [4.935, 9.069, 13.812], [0.363, 0.33, 1.116], [9.853, 6.746, 12.644], [8.771, 7.486, 4.002], [7.343, 7.958, 11.033], [10.026, 10.911, 2.841], [13.288, 13.376, 1.94], [13.48, 11.033, 6.993], [11.232, 12.017, 14.126], [0.752, 9.204, 12.945], [8.132, 3.772, 10.94], [0.913, 14.232, 4.769]], "Te": [[8.987, 12.724, 13.191], [12.071, 14.339, 10.644], [1.501, 13.561, 7.231], [3.759, 11.717, 1.002], [11.235, 11.883, 9.626]]}}, "structure_relaxed_by_dft": {"cubic_cell_side_angstrom": 14.557, "positions_angstrom": {"Ge": [[0.925, 12.78, 12.986], [7.232, 9.906, 13.828], [10.306, 3.076, 4.041], [3.185, 4.132, 7.712], [5.146, 4.255, 4.915], [12.182, 4.371, 6.814], [0.795, 10.541, 5.892], [0.548, 8.648, 3.485], [7.062, 1.648, 11.186], [6.109, 2.699, 14.263], [4.946, 5.777, 9.441], [12.968, 6.037, 10.919], [8.988, 4.323, 13.007], [7.165, 2.03, 3.345], [6.398, 7.049, 4.113], [4.985, 7.93, 11.891], [14.234, 10.256, 10.845], [0.662, 6.225, 1.581], [9.383, 14.483, 5.275], [14.326, 3.518, 8.675], [8.587, 9.441, 2.481], [10.646, 11.254, 5.084]], "S": [[6.084, 2.25, 5.282], [0.976, 8.323, 5.683], [8.9, 8.879, 0.347], [9.77, 2.022, 5.962], [8.504, 3.774, 2.948], [3.066, 12.794, 13.68], [5.255, 3.748, 8.524]], "Se": [[12.983, 2.146, 7.258], [5.277, 5.366, 2.813], [2.798, 11.485, 6.712], [7.003, 12.207, 14.319], [6.184, 12.155, 9.788], [2.226, 3.171, 0.761], [6.404, 5.858, 6.153], [1.02, 6.043, 13.76], [8.199, 0.365, 9.519], [14.2, 11.114, 14.152], [3.762, 9.295, 10.379], [0.836, 3.716, 13.519], [0.711, 12.391, 10.633], [0.705, 4.037, 2.467], [10.69, 2.728, 13.623], [13.342, 7.418, 2.482], [8.212, 10.021, 11.63], [3.108, 6.471, 8.115], [5.383, 1.898, 1.818], [14.218, 5.496, 7.359], [11.943, 9.826, 6.539], [4.517, 11.348, 11.223], [10.378, 1.241, 9.328], [11.932, 3.594, 0.869], [7.226, 4.808, 14.495], [0.613, 6.954, 10.605], [11.845, 10.31, 11.132], [1.933, 2.697, 9.127], [8.196, 14.457, 3.224], [5.092, 14.054, 8.907], [6.875, 7.144, 9.016], [0.256, 10.995, 3.612], [4.787, 0.898, 10.879], [4.15, 2.645, 13.067], [12.233, 6.329, 13.198], [11.414, 6.925, 9.274], [8.226, 13.212, 6.937], [0.142, 8.708, 9.097], [10.499, 4.968, 8.451], [5.395, 9.205, 4.369], [7.63, 1.045, 13.422], [11.759, 1.914, 2.547], [11.523, 13.452, 5.161], [10.987, 14.039, 0.7], [2.842, 3.89, 5.4], [2.722, 0.569, 3.6], [13.209, 3.677, 10.783], [2.341, 7.822, 2.178], [11.539, 5.014, 4.633], [14.461, 0.373, 13.213], [8.325, 11.249, 5.663], [6.357, 10.378, 2.573], [3.98, 13.218, 2.948], [4.32, 5.657, 11.729], [5.157, 8.746, 14.096], [0.065, 0.439, 0.985], [9.95, 6.491, 12.702], [8.705, 7.479, 3.777], [7.316, 7.509, 11.298], [10.667, 10.566, 2.806], [13.015, 13.362, 1.643], [13.57, 11.333, 7.299], [10.976, 12.137, 13.742], [0.432, 9.274, 12.86], [7.966, 3.837, 10.875], [0.891, 14.377, 4.852]], "Te": [[8.808, 12.59, 12.455], [11.704, 0.056, 11.137], [1.8, 13.811, 7.147], [2.757, 11.78, 1.323], [11.011, 12.246, 9.74]]}}, "run_times": ["melt and quench on a learned NEP in LAMMPS, and an anneal on PET-MAD-S 1.6, 6 runs (100 atoms): 722 to 1,755 s each on 4 vCPUs (AMD EPYC, Intel Xeon).", "r²SCAN+rVV10 relaxation in VASP, 6 runs (100 atoms): 375 to 1,926 s each on 16 vCPUs (AMD EPYC, Intel Xeon).", "r²SCAN response to a field in VASP, 3 runs (100 atoms): 1,198 to 2,534 s each on 16 vCPUs (AMD EPYC, Intel Xeon).", "r²SCAN+rVV10 force constants in VASP, 3 runs (100 atoms): 654 to 1,152 s each on 16 vCPUs (AMD EPYC, Intel Xeon).", "r²SCAN+rVV10 elastic constants in VASP, 6 runs (100 atoms): 1,204 to 1,800 s each on 16 vCPUs (AMD EPYC).", "HSE06 levels in VASP, 4 runs (100 atoms): 171 to 245 s each on 16 vCPUs (AMD EPYC).", "r²SCAN optical spectrum in VASP, 4 runs (100 atoms): 546 to 782 s each on 16 vCPUs (AMD EPYC, Intel Xeon).", "r²SCAN response to a field in VASP, with no result: 11,176 s on 16 vCPUs (AMD EPYC)."]}